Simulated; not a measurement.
{"what": "The passage of one Mg atom through monolayer 1H-WSe₂ with O in place of one Se of the upper face.", "series": ["Metals through monolayer 1H-WSe₂ with O in place of one Se of the upper face (the metal changes)", "Mg through openings in monolayer 1H-WSe₂ (the opening changes)", "Mg through sheets with O in place of one chalcogen of the upper face (the sheet changes)"], "method": "Plane-wave PAW DFT in our DFT code, with a smooth cutoff about 540 eV, Gaussian smearing of 0.01 eV, a dipole correction and a search for lower electronic states at each minimum and top. Structures, and every value that names no other method, are from r²SCAN+rVV10 on Γ alone, at its own lattice constant. The values of HSE06+rVV10, rev-vdW-DF2, RPBE are single points at those structures, and not their own minima or saddles. HSE06's rVV10 has our DFT code's own fitted damping. RPBE has no dispersion. Each value under energies includes the change that r²SCAN+rVV10 gave on a Γ-centred 3×3 k-mesh. The periodic cell is neutral, with one guest, and the sheet free-standing, with no substrate, metal film or field. Energies are static, with no zero-point or thermal terms, and with collinear spin and no spin–orbit coupling.", "search": "The learned potential PET-MAD-S 1.6 proposed the structures: it dropped the atom on up to ten spots of each face (or of one, where they're alike) and put it at 16 random places in the sheet, all within 2.5 Å of the defect's middle, and relaxed 14 ways through, of which 2 had their minima relaxed in DFT. The minima and tops given here were then relaxed in r²SCAN+rVV10, with every atom free and the cell fixed, the tops by a climbing elastic band. The atom was also dropped into the widest channel in r²SCAN+rVV10 itself. The path is the lowest over all those hops, which may be joined through copies by symmetry. Hops that looked far lower than the highest weren't climbed. No path was tried on which the atom stays behind in place of one of the sheet's, so a lower route may exist.", "lab_check": "The barriers are unchecked, as we found no measured one for a metal's passage through a known opening. Against related measurements, mostly on supported sheets or bulk crystals, r²SCAN+rVV10 missed two of our marks. Taking a top under the free atom's energy plus 0.3 eV as passable, it gave 4 of 5 reported outcomes (3 of them inferred with DFT's help), but not the only one that was blocked, Au at bilayer silica. For K on graphene it gave a binding 46% (0.46 eV) stronger, and a height just over 7% lower, than those on graphite, against marks of 25% and 7%. It met our marks on 6 bond lengths in graphene's holes (1.2% off on average; 4 are EXAFS fits of N-doped carbon powders) and on adatoms' sites and magnetism (5 of 6 right, but not Co's site).", "known_errors": "The search can miss a lower path or minimum. A second one, with other random starts and twice the effort, moved 5 of 58 random cases' barriers by over 0.1 eV: one down by 0.4 eV (53%), and four up by 8 to 14%. Another learned potential led DFT to a barrier over 0.1 eV lower in 2 of 27 (by 4 to 5%), and to such a deeper minimum in 1 of 28 (by 7% of its binding). Cells about twice as large moved 10 barriers by 0.05 eV on average (1.5% of their mean, but 45% of the smallest), and their binding energies by up to 7%, though the cases that depend most on the k-mesh weren't among them. In 4 cases VASP, on the same structures, differed by up to 0.02 eV in the barrier (at most 8%) and up to 0.13 eV in the binding energy (29% of that one).", "definitions": "A minimum counts if the guest has pulled none of the sheet's atoms from its place and lies within 3.3 Å of the defect's axis, or else only where no other was found. A landing is the lowest such one that an atom dropped from that side relaxed into, which can lie within the sheet, or at which the proposed paths stopped at over 2.2 Å from the middle on that side, if the way from there has the same top. A barrier is the path's top over that landing, so it leaves out the energy to get away again afterwards. The binding energy is the free atom's and the empty sheet's, less that of the deepest minimum that counts, which needn't lie on the path. A height is over the sheet's middle plane, as that lies about the atom. The solid metal is hcp Mg.", "empty_sheet": {"cell": "W27Se53O1", "unstrained_lattice_constant_A": 3.299, "faces_are_alike": false, "widest_straight_channel_radius_to_the_nuclei_A": 1.84, "cell_moment_muB": {"r²SCAN+rVV10": 0.0, "HSE06+rVV10": 0.0, "rev-vdW-DF2": 0.0, "RPBE": 0.0}, "highest_filled_and_lowest_empty_level_from_the_upper_vacuum_eV": {"r²SCAN+rVV10": [-5.39, -3.72], "HSE06+rVV10": [-5.61, -3.57]}, "about": "This is the lowest form that was found from starts near the plain cut. One whose atoms have hopped to other sites could be lower.", "largest_move_as_the_opening_relaxed_A": 0.24}, "free_atom_moment_muB": {"r²SCAN+rVV10": 0.0, "HSE06+rVV10": 0.0, "rev-vdW-DF2": 0.0, "RPBE": 0.0}, "energies": {"barrier_from_above_eV": {"r²SCAN+rVV10": 4.42, "HSE06+rVV10": 4.63, "rev-vdW-DF2": 4.67, "RPBE": 4.54}, "barrier_from_below_eV": {"r²SCAN+rVV10": 3.77, "HSE06+rVV10": 4.05, "rev-vdW-DF2": 4.12, "RPBE": 4.17}, "binding_energy_eV": {"r²SCAN+rVV10": 0.9, "HSE06+rVV10": 0.87, "rev-vdW-DF2": 0.79, "RPBE": 0.32}, "top_over_the_free_atom_eV": {"r²SCAN+rVV10": 3.52, "HSE06+rVV10": 3.76, "rev-vdW-DF2": 3.87, "RPBE": 4.22}, "deepest_minimum_over_the_solid_metal_eV": {"r²SCAN+rVV10": 0.92}, "top_over_the_solid_metal_eV": {"r²SCAN+rVV10": 5.33}, "deepest_minimum_over_an_adatom_on_the_perfect_sheet_eV": {"r²SCAN+rVV10": -0.63, "HSE06+rVV10": -0.57, "rev-vdW-DF2": -0.54, "RPBE": -0.38}, "top_over_an_adatom_on_the_perfect_sheet_eV": {"r²SCAN+rVV10": 3.78, "HSE06+rVV10": 4.06, "rev-vdW-DF2": 4.13, "RPBE": 4.16}}, "agreement": {"barrier_from_above": "The 4 functionals span 0.25 eV (6% of r²SCAN+rVV10's value), and agree on the sign.", "binding_energy": "The 4 functionals span 0.58 eV (64% of r²SCAN+rVV10's value), and agree on the sign.", "top_over_the_free_atom": "The 4 functionals span 0.70 eV (20% of r²SCAN+rVV10's value), and agree on the sign."}, "rates": {"about": "log₁₀ of the passages a second of an atom at the upper landing, by Arrhenius's law with an assumed, and not calculated, attempt frequency of 10¹³ per second. It leaves out getting away on the far side, and the atom's leaving by easier ways.", "at_100_C": {"r²SCAN+rVV10": -46.7, "HSE06+rVV10": -49.5, "rev-vdW-DF2": -50.1, "RPBE": -48.3, "spread_in_decades": 3.4}, "at_400_C": {"r²SCAN+rVV10": -20.1, "HSE06+rVV10": -21.7, "rev-vdW-DF2": -22.0, "RPBE": -21.0, "spread_in_decades": 1.9}}, "landing_from_above": {"height_A": 3.15, "nearest_neighbours_A": {"O": [2.03]}, "guest_hirshfeld_moment_muB": 0.0, "guest_bader_charge_e": 0.72, "largest_move_of_a_sheet_atom_A": 0.06, "cell_moment_muB": {"r²SCAN+rVV10": 0.0, "HSE06+rVV10": 0.0, "rev-vdW-DF2": 0.0, "RPBE": 0.0}, "highest_filled_and_lowest_empty_level_from_the_upper_vacuum_eV": {"r²SCAN+rVV10": [-4.38, -3.72], "HSE06+rVV10": [-4.51, -3.59]}}, "landing_from_below": {"height_A": -4.26, "nearest_neighbours_A": {"Se": [3.17, 3.18, 3.29]}, "guest_hirshfeld_moment_muB": 0.0, "guest_bader_charge_e": 0.38, "largest_move_of_a_sheet_atom_A": 0.03, "cell_moment_muB": {"r²SCAN+rVV10": 0.0, "HSE06+rVV10": 0.0, "rev-vdW-DF2": 0.0, "RPBE": 0.0}, "highest_filled_and_lowest_empty_level_from_the_upper_vacuum_eV": {"r²SCAN+rVV10": [-4.61, -3.72], "HSE06+rVV10": [-4.78, -3.58]}}, "top_of_the_path": {"height_A": -2.69, "nearest_neighbours_A": {"Se": [2.37, 2.47, 2.47], "W": [3.13]}, "guest_hirshfeld_moment_muB": 0.0, "guest_bader_charge_e": 1.61, "sheet_bonds_opened": ["O–W from 2.06 to 2.65 Å", "Se–W from 2.54 to 4.29 Å"], "sheet_bonds_made": ["Se–W from 4.29 to 3.00 Å", "Se–W from 4.23 to 3.00 Å"], "largest_move_of_a_sheet_atom_A": 1.2, "cell_moment_muB": {"r²SCAN+rVV10": 0.0, "HSE06+rVV10": 0.0, "rev-vdW-DF2": 0.0, "RPBE": 0.0}, "highest_filled_and_lowest_empty_level_from_the_upper_vacuum_eV": {"r²SCAN+rVV10": [-4.9, -4.51], "HSE06+rVV10": [-5.15, -4.36]}, "energy_of_bending_the_sheet_alone_eV": 5.84}, "path": {"about": "From above to below, in r²SCAN+rVV10, without the finer mesh. Energies count from the landing from above, and the images' include the smearing's entropy.", "steps": [{"minimum_eV": 0.0, "height_A": 3.15, "nearest_neighbours_A": {"O": [2.03]}}, {"hop": "climbed", "top_eV": 4.4, "images_height_A": [3.15, 2.4, 1.69, 0.66, -0.43, -1.83, -2.69, -3.03, -4.26], "images_eV": [0.0, 1.05, 2.89, 3.56, 3.67, 4.37, 4.4, 2.05, 0.66], "images_cell_moment_muB": [0, 0, 0, 0, 0, 0, 0, 0, 0]}, {"minimum_eV": 0.66, "height_A": -4.26, "nearest_neighbours_A": {"Se": [3.17, 3.18, 3.29]}}], "crosses_this_far_from_the_axis_A": 1.1, "higher_paths_tops_eV": [4.53]}, "structures": {"about": "Cartesian positions in Å, from r²SCAN+rVV10, of the guest and of 24 of the sheet's atoms about its way.", "cell": [[14.846, 8.572, 0.0], [-14.846, 8.572, 0.0], [0.0, 0.0, 17.0]], "empty": ["W 3.28 -1.89 -0.03", "W 1.55 0.89 -0.09", "Se 3.20 0.01 1.63", "Se 3.30 0.01 -1.69", "W 4.93 0.96 0.00", "W -1.55 0.89 -0.09", "O 0.00 0.00 0.94", "Se 0.00 0.00 -1.90", "Se -1.61 2.77 1.63", "Se -1.66 2.85 -1.69", "W 0.00 3.79 -0.03", "Se 1.61 2.77 1.63", "Se 1.66 2.85 -1.69", "W 3.29 3.79 0.00", "Se 4.93 2.85 1.68", "Se 4.95 2.86 -1.65", "W -3.28 -1.89 -0.03", "Se -1.59 -2.78 1.63", "Se -1.64 -2.86 -1.69", "W 0.00 -1.79 -0.09", "Se 1.59 -2.78 1.63", "Se 1.64 -2.86 -1.69", "Se -3.20 0.01 1.63", "Se -3.30 0.01 -1.69"], "landing_from_above": ["Mg 0.06 0.00 3.02", "W 3.27 -1.89 -0.02", "W 1.56 0.90 -0.10", "Se 3.19 0.01 1.65", "Se 3.30 0.01 -1.70", "W 4.92 0.96 0.00", "W -1.56 0.90 -0.10", "O 0.00 0.00 1.00", "Se 0.00 0.00 -1.88", "Se -1.60 2.76 1.64", "Se -1.66 2.85 -1.69", "W 0.00 3.78 -0.02", "Se 1.60 2.76 1.64", "Se 1.66 2.85 -1.70", "W 3.29 3.78 0.00", "Se 4.94 2.85 1.68", "Se 4.96 2.86 -1.66", "W -3.27 -1.89 -0.02", "Se -1.59 -2.77 1.64", "Se -1.64 -2.86 -1.70", "W 0.00 -1.80 -0.10", "Se 1.59 -2.77 1.65", "Se 1.64 -2.86 -1.70", "Se -3.19 0.01 1.64", "Se -3.30 0.01 -1.69"], "landing_from_below": ["Mg 1.92 1.11 -4.34", "W 3.27 -1.90 -0.03", "W 1.55 0.90 -0.12", "Se 3.19 0.01 1.62", "Se 3.31 0.01 -1.71", "W 4.92 0.96 0.00", "W -1.55 0.90 -0.10", "O 0.01 0.00 0.93", "Se -0.01 -0.01 -1.93", "Se -1.61 2.77 1.63", "Se -1.67 2.85 -1.70", "W 0.00 3.78 -0.03", "Se 1.61 2.76 1.62", "Se 1.66 2.86 -1.71", "W 3.29 3.79 0.00", "Se 4.93 2.85 1.68", "Se 4.96 2.87 -1.66", "W -3.28 -1.89 -0.03", "Se -1.59 -2.77 1.63", "Se -1.64 -2.86 -1.69", "W 0.00 -1.79 -0.10", "Se 1.59 -2.77 1.63", "Se 1.63 -2.87 -1.70", "Se -3.20 0.01 1.63", "Se -3.30 0.01 -1.69"], "top_of_the_path": ["Mg 1.60 0.93 -2.87", "W 3.34 -2.08 -0.02", "W 2.58 1.49 0.05", "Se 3.32 -0.19 1.71", "Se 3.46 -0.21 -1.69", "W 5.09 0.71 0.05", "W -1.49 0.90 -0.23", "O 0.30 0.17 0.35", "Se -0.43 -0.25 -2.48", "Se -1.62 2.70 1.58", "Se -1.71 2.88 -1.73", "W -0.13 3.93 -0.02", "Se 1.49 2.97 1.71", "Se 1.54 3.10 -1.70", "W 3.16 4.05 0.05", "Se 4.78 2.76 1.64", "Se 4.79 2.76 -1.53", "W -3.30 -1.91 -0.08", "Se -1.55 -2.72 1.53", "Se -1.67 -2.93 -1.72", "W 0.04 -1.74 -0.23", "Se 1.53 -2.75 1.58", "Se 1.63 -2.92 -1.73", "Se -3.13 0.02 1.53", "Se -3.37 0.02 -1.72"]}, "run_times": ["relaxation with r²SCAN+rVV10 in our DFT code (3 atoms): 8 s on 8 vCPUs (AMD EPYC).", "starting structures, relaxed by the learned potential PET-MAD-S 1.6 (81 atoms): 41 s on 4 vCPUs (AMD EPYC).", "r²SCAN+rVV10 relaxations in our DFT code, with searches for lower electronic states, 15 runs (81 to 82 atoms): 166 to 783 s each on 16 vCPUs (AMD EPYC, Intel Xeon).", "a search for resting places and paths, by the learned potential PET-MAD-S 1.6 (82 atoms): 1,016 s on 8 vCPUs (Intel Xeon).", "r²SCAN+rVV10 climbing elastic band in our DFT code, with a search for lower electronic states at its top, 3 runs (82 atoms): 1,404 to 2,601 s each on 16 vCPUs (AMD EPYC, Intel Xeon).", "single points in our DFT code, with searches for lower electronic states, by r²SCAN+rVV10, rev-vdW-DF2, RPBE, 5 runs (1 to 82 atoms): 46 to 2,064 s each on 16 vCPUs (AMD EPYC, Intel Xeon).", "HSE06+rVV10 single point in our DFT code, started from r²SCAN+rVV10's, with searches for lower electronic states, 3 runs (82 atoms): 53 to 87 s each on one H100.", "single points in our DFT code, with searches for lower electronic states, by r²SCAN+rVV10 (81 atoms): 479 s on 16 vCPUs (AMD EPYC).", "HSE06+rVV10 single point in our DFT code, started from r²SCAN+rVV10's, with searches for lower electronic states, 2 runs (1 to 81 atoms): 12 to 51 s each on one H200.", "r²SCAN+rVV10 relaxation of the solid metal in our DFT code (2 atoms): 24 s on 8 vCPUs (AMD EPYC)."]}